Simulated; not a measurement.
{"formula": "La2PdO4", "space_group": "I4/mmm", "property": "surface energy and work function", "of": {"face": "(0 0 1)", "termination": "half a plane of PdO2, with La at 1.90 Å beneath it as cut"}, "method": {"name": "r²SCAN on a slab", "program": "dft", "known_error": "In our r²SCAN tests, work functions were 0.2 eV too low on average and up to 0.7 (37 faces of 16 crystals), and five elements' mean surface energies within 21% of measurement; compounds' are untested."}, "notes": ["The surface stress is rough: in our test on one face of a metal, it went from 0.8 to 1.9 N/m with the mesh and the thickness.", "The cut leaves half of one plane on each side, and a face that ends in a whole plane can have very different values.", "The cut breaks 24.2 La–O (2.78 Å) and 6.1 Pd–O (2.03 Å) bonds per nm², for the two new faces together.", "The slab is bare and stoichiometric. A learned potential (PET-OMat) chose its cut and starting positions, from which r²SCAN relaxed it. A reconstruction may have been missed, and no other thickness was tried.", "The remaining notes are on the crystal's structure and ground state.", "A real form can lie above another if it is made at high pressure or temperature. DFT can also misrank two forms, as r²SCAN puts rutile above anatase, and hcp Co above bcc."], "caution": "The crystal's structure or ground state is in some doubt; see the notes after the results.", "structure": {"cell": {"a": 4.065, "c": 12.587}, "sites": [["La", "4e", 0, 0, 0.3493], ["Pd", "2a", 0, 0, 0], ["O", "4c", 0, 0.5, 0], ["O", "4d", 0, 0.5, 0.25]], "relaxed_in": "r²SCAN", "starting_structure": "a measured one from the Crystallography Open Database", "slab": {"atoms": 28, "thickness_A": 12.6, "surface_cell": {"a": 4.06, "b": 8.13, "gamma": 90.0}}}, "values": {"surface_energy_J_per_m2": 1.31, "work_function_eV": 5.11, "tensile_surface_stress_averaged_over_directions_N_per_m": 0.4, "outer_atoms_move_out_from_slab_middle_A": {"Pd": 0.14, "O": {"least": -0.45, "greatest": -0.06}}}, "ground_state": {"method": "r²SCAN", "program": "dft", "energy_above_hull_meV_per_atom": 43, "magnetic_order": "none"}, "notes_on_the_results": {"notes": ["The remaining notes are on the crystal's structure and ground state.", "Another structure of this formula, one from Alexandria in space group Cmce, lies 18 meV per atom below the crystal."]}, "run_times": {"this_property": ["The learned potential PET-OMat, first guess at the structure, which DFT may not use (7 atoms): 10 s on 4 vCPUs (AMD EPYC).", "The learned potential PET-OMat, screening and relaxations of candidate slabs, 3 runs (at most 112 atoms): from 97 s (1 face) to 10 min (12 faces) on 16 vCPUs (AMD EPYC), summing to 14 min.", "r²SCAN relaxation in a fixed cell, 6 runs (cell with vacuum): from 49 s (56 atoms, 27 k-points, 8 steps) to 1.8 min (56 atoms, 30 k-points, 6 steps) on 16 vCPUs (AMD EPYC), summing to 8.2 min.", "r²SCAN single point, 10 runs: from 31 s (14 atoms, 1,190 k-points) to 2.2 min (28 atoms, 112 k-points, cell with vacuum) on 16 vCPUs (AMD EPYC), summing to 13 min.", "r²SCAN single point, 2 runs (7 atoms): 65 s (1,904 k-points) and 85 s (2,254 k-points) on 4 vCPUs (AMD EPYC).", "Together these used 9.6 vCPU-hours.", "These runs were for 6 cuts of its faces together."]}}